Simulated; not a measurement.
{"series": "Permittivity and gap: rutile TiO₂ with 4 Sc for Ti in 8 formula units, made neutral, in the lowest arrangement found, stress-free", "what_changes": "what makes it neutral", "about": "These values are gathered from the members' own records, and the series may have further members that aren't given here. A pair of members is compared in the methods that have both. The methods disagree on it if two put it in opposite orders, each by more than any stated margin, and it's otherwise too close to tell if one is within that margin. Signs are counted likewise. A percentage is null where the mean size is within the margin. Agreement between methods doesn't show that they're right.", "quantities": [{"quantity": "1000 over the mean static permittivity", "methods_and_checks": ["DFT in VASP at 0 K, in small ordered cells, from structures that the learned potential PET-MAD proposed. Each functional has its own relaxations. A ferroelectric cell's permittivity is that of one frozen domain. So a dopant or strain that makes it more polar can lower it here, and yet raise it at room temperature, by bringing the Curie point nearer. No such permittivity has a check against measurements. Of the checks against measurements that bear on such cells, r²SCAN+rVV10 passed 1 and missed 3, as the members' records say. It missed the check of changes with doping and alloying. A doped cell is one arrangement in one shape of cell, either of which can decide the sign of a change. Undoped rutile TiO₂ is much too soft here. Its permittivity in r²SCAN+rVV10 is about 270 along a and 440 along c, against a measured 90 and 167 at room temperature, and 115 and 251 at 4 K (Samara and Peercy). So it probably turns polar too readily with strain or dopants. In PBEsol even the stress-free crystal distorts, by its vibration at (½, ½, ¼), which the real one doesn't."], "members": [{"member": "2 O vacancies", "note": "As the cell repeats, its added Sc atoms form an endless network of sites under 4.7 Å apart. By formal charges, its ions' shifts give a polarisation in µC/cm² of 17.2 in PBEsol. Its own record lists a doubt.", "PBEsol": 41.0}, {"member": "4 Sb for Ti", "note": "As the cell repeats, its added Sb and Sc atoms form an endless network of sites under 4.7 Å apart.", "r²SCAN+rVV10": 72.2, "PBEsol": 66.7, "LDA": 69.9}, {"member": "4 Ta for Ti", "note": "As the cell repeats, its added Sc and Ta atoms form an endless network of sites under 4.7 Å apart.", "r²SCAN+rVV10": 29.7, "PBEsol": 27.4, "LDA": 29.8}], "agreement": {"margin": 0.6, "all methods": {"on_each_member's_sign": {"agree": 2, "disagree": 0}, "on_each_pair's_order": {"agree": 1, "disagree": 0}}, "r²SCAN+rVV10 against PBEsol": {"on_each_member's_sign": {"agree": 2, "disagree": 0}, "on_each_pair's_order": {"agree": 1, "disagree": 0}, "mean_difference": 3.9, "mean_absolute_difference_as_percent_of_the_mean_size": 8.3, "mean_absolute_difference_in_changes_between_members_as_percent_of_their_mean_size": 8.1}, "LDA against PBEsol": {"on_each_member's_sign": {"agree": 2, "disagree": 0}, "on_each_pair's_order": {"agree": 1, "disagree": 0}, "mean_difference": 2.8, "mean_absolute_difference_as_percent_of_the_mean_size": 6.0, "mean_absolute_difference_in_changes_between_members_as_percent_of_their_mean_size": 2.0}}}, {"quantity": "the permittivity between fields of ±1 MV/cm along the most polarisable axis", "methods_and_checks": ["DFT in VASP at 0 K, in small ordered cells, from structures that the learned potential PET-MAD proposed. Each functional has its own relaxations. Of the checks against measurements that bear on such cells, r²SCAN+rVV10 passed none and missed 1, as the members' records say. A doped cell is one arrangement in one shape of cell, either of which can decide the sign of a change."], "members": [{"member": "2 O vacancies", "note": "As the cell repeats, its added Sc atoms form an endless network of sites under 4.7 Å apart. Its own record lists a doubt.", "PBEsol": 27.2}, {"member": "4 Sb for Ti", "note": "As the cell repeats, its added Sb and Sc atoms form an endless network of sites under 4.7 Å apart.", "r²SCAN+rVV10": 14.6, "PBEsol": 15.7, "LDA": 15.0}, {"member": "4 Ta for Ti", "note": "As the cell repeats, its added Sc and Ta atoms form an endless network of sites under 4.7 Å apart.", "r²SCAN+rVV10": 35.6, "PBEsol": 38.4, "LDA": 35.1}], "agreement": {"margin": 1.1, "all methods": {"on_each_member's_sign": {"agree": 2, "disagree": 0}, "on_each_pair's_order": {"agree": 1, "disagree": 0}}, "r²SCAN+rVV10 against PBEsol": {"on_each_member's_sign": {"agree": 2, "disagree": 0}, "on_each_pair's_order": {"agree": 1, "disagree": 0}, "mean_difference": -1.95, "mean_absolute_difference_as_percent_of_the_mean_size": 7.2, "mean_absolute_difference_in_changes_between_members_as_percent_of_their_mean_size": 7.5}, "LDA against PBEsol": {"on_each_member's_sign": {"agree": 2, "disagree": 0}, "on_each_pair's_order": {"agree": 1, "disagree": 0}, "mean_difference": -2.0, "mean_absolute_difference_as_percent_of_the_mean_size": 7.4, "mean_absolute_difference_in_changes_between_members_as_percent_of_their_mean_size": 11.5}}}, {"quantity": "the gap, in eV", "methods_and_checks": ["DFT in VASP at 0 K, in small ordered cells, from structures that the learned potential PET-MAD proposed. Each functional has its own relaxations, but for the hybrids and any G₀W₀, which are on the r²SCAN+rVV10 structures. Of the checks against measurements that bear on such cells, HSE06 passed 1 and missed none, as the members' records say. A doped cell is one arrangement in one shape of cell, either of which can decide the sign of a change."], "members": [{"member": "2 O vacancies", "note": "As the cell repeats, its added Sc atoms form an endless network of sites under 4.7 Å apart. Its own record lists a doubt.", "PBEsol": 2.88}, {"member": "4 Sb for Ti", "note": "As the cell repeats, its added Sb and Sc atoms form an endless network of sites under 4.7 Å apart.", "r²SCAN+rVV10": 2.31, "PBEsol": 1.58, "LDA": 1.71, "HSE06": 3.48, "dielectric-dependent hybrid": 3.91}, {"member": "4 Ta for Ti", "note": "As the cell repeats, its added Sc and Ta atoms form an endless network of sites under 4.7 Å apart.", "r²SCAN+rVV10": 3.67, "PBEsol": 3.15, "LDA": 3.14, "HSE06": 4.77, "dielectric-dependent hybrid": 4.94}], "agreement": {"margin": 0.02, "all methods": {"on_each_member's_sign": {"agree": 2, "disagree": 0}, "on_each_pair's_order": {"agree": 1, "disagree": 0}}, "r²SCAN+rVV10 against PBEsol": {"on_each_member's_sign": {"agree": 2, "disagree": 0}, "on_each_pair's_order": {"agree": 1, "disagree": 0}, "mean_difference": 0.625, "mean_absolute_difference_as_percent_of_the_mean_size": 26.4, "mean_absolute_difference_in_changes_between_members_as_percent_of_their_mean_size": 13.4}, "LDA against PBEsol": {"on_each_member's_sign": {"agree": 2, "disagree": 0}, "on_each_pair's_order": {"agree": 1, "disagree": 0}, "mean_difference": 0.06, "mean_absolute_difference_as_percent_of_the_mean_size": 3.0, "mean_absolute_difference_in_changes_between_members_as_percent_of_their_mean_size": 8.9}, "HSE06 against PBEsol": {"on_each_member's_sign": {"agree": 2, "disagree": 0}, "on_each_pair's_order": {"agree": 1, "disagree": 0}, "mean_difference": 1.76, "mean_absolute_difference_as_percent_of_the_mean_size": 74.4, "mean_absolute_difference_in_changes_between_members_as_percent_of_their_mean_size": 17.8}, "dielectric-dependent hybrid against PBEsol": {"on_each_member's_sign": {"agree": 2, "disagree": 0}, "on_each_pair's_order": {"agree": 1, "disagree": 0}, "mean_difference": 2.06, "mean_absolute_difference_as_percent_of_the_mean_size": 87.1, "mean_absolute_difference_in_changes_between_members_as_percent_of_their_mean_size": 34.4}}}]}